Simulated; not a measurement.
{"property": "core-level binding energies and their shifts (XPS)", "surface": "bare MgO(100)", "species": "BF3 (boron trifluoride), adsorbed whole. Its B is bonded to 1 O of the surface; 2 of its F are each bonded to 1 Mg of the surface.", "structure_from": "r²SCAN+rVV10 in our DFT code relaxed it, after a search with a learned potential. It's the lowest structure found in which the adsorbate stays whole, and its reactions, which may lead lower, weren't searched for. In that functional it lies at -2.31 eV from the clean slab and the free adsorbate.", "series": ["Core levels after adsorption of the compounds MF3 on bare MgO(100), changing the central atom M", "Core levels after adsorption of BF3 on bare oxides, changing the oxide"], "slab": "The slab was cut from the bulk crystal, with 3 planes, of which the lowest is held. Its back is bare and relaxed. Here its cell has 48 Mg, 48 O, B and 3 F in all, on 1.41 nm², which makes 0.71 of the added species per nm².", "definition": "A binding energy is the energy that takes one electron out of that atom's core shell, with the other electrons relaxed and the nuclei held, as in the main line of an X-ray photoelectron spectrum (XPS). It counts from the clean face's vacuum level, with the substrate's own lines held where they are on the clean face, as spectra are aligned in practice. A measured spectrum counts from the sample's Fermi level, and so lies several eV lower, so it's the distances between the lines here, the substrate's included, that compare with one. A shift is this line less the other, so that a positive one is a higher binding energy. Its initial-state part is the change in the depth of the shell's Kohn–Sham level without a hole, and its final-state part is the rest, which is negative where the hole is better screened. Satellites, multiplets and vibrations are left out.", "method": "Plane-wave PAW DFT in VASP 6.6.1, in r²SCAN, HSE06 and PBEsol, all on that one structure, with a cutoff of 450 eV, real-space projectors, Gaussian smearing of 0.05 eV, the Γ point, and the Coulomb kernel cut off across the vacuum. The PAW files are Mg_GW, O, B and F. Each energy is the difference of two self-consistent total energies, with and without the hole (ΔSCF). The hole is spherical and has no spin, and the rest of the core is frozen. The runs have no spin. The electron leaves the slab. Our own classical correction turns the thin slab, with a hole in every cell, into a thick solid with one hole. It treats the hole as a charge in a layered dielectric (after Komsa and Pasquarello, Phys. Rev. Lett. 110, 095505, 2013), whose permittivity is the slab's own answer to a field in r²SCAN. With a hole the bands' fillings are held, with few or no empty bands, so VASP's warnings of too few bands and of their order are expected. The energy is minimised until a step gains under 3 meV, or for at most 16 steps (twice, if those still gain over 30), in PBEsol from the ground state's orbitals, and then in each other functional from the last one's. That aims at the state which grows out of the ground state, though where the hole pulls an empty level down, electrons can drift into it. Charges are Bader's, from critic2, and count the hole's own. They're only a rough guide to a shift, since a hole makes its atom's basin swell, and the border between two atoms of one element moves easily. So a species' gain of Bader electrons overstates what the hole draws from the slab, most of all where its atom is bonded to the surface. A bond here is a distance within about 0.4 Å of the sum of two covalent radii.", "scale": "The calculation gives only differences, so each functional is made to match one measured line of each element, which no shift depends on: B 1s at 199.98 eV in BCl3 gas (as given by Beach, 1985); F 1s at 694.31 eV in HF gas (as given by Beach, 1985); Mg 2p3/2 at 49.5 eV from the Fermi level in magnesium (as given by the X-Ray Data Booklet), with HSE06 made to match r²SCAN on MgCp2 gas instead; O 1s at 539.9 eV in H2O gas (as given by Ozaki et al., 2016). ", "known_errors": "Our lab check was on OH, water and small molecules on oxides, half of them on TiO₂. r²SCAN missed 14 measured shifts between two lines of one element in one sample by 0.30 eV on average, or 11% of their mean size (HSE06 by 0.31 eV and PBEsol by 0.29 eV), and by 1.1 at most, and had the right sign in 14 of the 14 of 0.2 eV or more. It missed 4 distances between lines of unlike elements by 0.34 eV on average, or 0.16% (HSE06 by 0.26 eV and PBEsol by 0.53 eV), and by 0.5 at most. That met our own marks. It had no case like this one, with such a species on this sort of substrate, so these values' errors may be larger. The scale of Mg is set in a metallic crystal, and carries over to other materials less well. On such scales r²SCAN's binding energies of gases were off from measurements by -0.1 to +0.1 eV for Sn, -1.2 to -0.3 eV for Ti, -1.1 to -0.3 eV for Cr, +0.3 to +0.4 eV for Fe and +0.2 to +0.9 eV for Co (at most 0.3%), and no other element was tested. A distance between such a line and another element's has that error too, and shifts between like compounds should be surer. On the molecules by which we chose the PAW files, r²SCAN's shifts differed on average from those of all-electron PySCF, whose whole core relaxes, by 0.10 eV for B (3%; 5 molecules; 0.12 eV in the final-state part alone), 0.03 eV for F (3%; 8 molecules; 0.01 eV in the final-state part alone), 0.29 eV for Mg (12%; 4 molecules; 0.07 eV in the final-state part alone) and 0.03 eV for O (2%; 8 molecules; 0.05 eV in the final-state part alone). In tests on a few insulators and semiconductors, a line moved by 0.03 eV on average and 0.16 at most with the holes twice as far apart, at the same coverage (21 holes, in PBEsol); by 0.03 eV on average and 0.10 at most with a thicker slab (9 holes, in PBEsol); by 0.01 eV on average and 0.08 at most with a finer k-mesh (15 holes, in PBEsol); by 0.03 eV on average and 0.13 at most with a cutoff of 600 eV and exact projectors (9 holes, in r²SCAN). Between our thin slabs of one compound, the distance of the substrate's own lines from each other varies by up to about 0.4 eV (0.7 in SrTiO₃). No shift of a surface species from a free molecule was checked against measurements, and such a one also has the error of the face's vacuum level. The lines are for this coverage, and include the field of the species in the other cells. In three PBEsol tests outside metals, a quarter of the coverage moved a line by 0.14 to 0.37 eV, or 14 to 27% of the species' change to the vacuum level. A line also depends on its structure: bonds 0.02 Å shorter moved one molecule's Hf 4f by 0.22 eV.", "substrate": {"about": "Its own lines are of a hole on one atom near the clean slab's middle, which is only 2 Å under its outermost atoms, moved by their initial-state shifts to the mean of that element's atoms there.", "binding_energy_eV": {"Mg 2p3/2": {"r²SCAN": 53.14, "HSE06": 53.14, "PBEsol": 53.01}, "O 1s": {"r²SCAN": 533.87, "HSE06": 533.69, "PBEsol": 534.04}}, "electronic_permittivity_in_the_slab's_middle_in_r²SCAN": 3.1, "change_of_the_vacuum_level_from_the_clean_face's_in_r²SCAN_eV": 0.71}, "lines": [{"line": "B 1s", "atom": "B1", "which_is": "B in BF3, bonded to 3 F, and to O of the surface", "atoms_like_it_with_itself": 1, "bond_lengths_ang": {"F": [1.38, 1.43, 1.43], "surface O": [1.46]}, "height_over_the_clean_face's_outermost_heavy_atom_ang": 1.6, "binding_energy_eV": {"r²SCAN": 198.77, "HSE06": 198.59, "PBEsol": 198.69}, "shifts": [{"from": "free BF3's B bonded to 3 F", "eV": {"r²SCAN": -4.15, "HSE06": -4.27, "PBEsol": -4.05}, "initial-state_part_in_r²SCAN_eV": -1.85, "final-state_part_in_r²SCAN_eV": -2.3}], "in_r²SCAN": {"bader_charge_without_and_with_the_hole_e": [2.44, 2.25], "species'_gain_of_bader_electrons_with_the_hole": 0.5, "correction_for_the_hole's_images_already_included_eV": 2.08}}, {"line": "F 1s", "atom": "F2", "which_is": "F in BF3, bonded to B, and to Mg of the surface", "atoms_like_it_with_itself": 2, "bond_lengths_ang": {"B": [1.43], "surface Mg": [2.06]}, "height_over_the_clean_face's_outermost_heavy_atom_ang": 2.0, "binding_energy_eV": {"r²SCAN": 691.01, "HSE06": 690.88, "PBEsol": 691.0}, "shifts": [{"from": "free BF3's F bonded to B", "eV": {"r²SCAN": -3.8, "HSE06": -3.93, "PBEsol": -3.79}, "initial-state_part_in_r²SCAN_eV": -2.1, "final-state_part_in_r²SCAN_eV": -1.7}], "in_r²SCAN": {"bader_charge_without_and_with_the_hole_e": [-0.86, -0.04], "species'_gain_of_bader_electrons_with_the_hole": 0.13, "correction_for_the_hole's_images_already_included_eV": 2.12}}, {"line": "F 1s", "atom": "F3", "which_is": "F in BF3, bonded to B", "atoms_like_it_with_itself": 1, "bond_lengths_ang": {"B": [1.38]}, "height_over_the_clean_face's_outermost_heavy_atom_ang": 2.3, "binding_energy_eV": {"r²SCAN": 690.83, "HSE06": 690.72, "PBEsol": 690.82}, "shifts": [{"from": "free BF3's F bonded to B", "eV": {"r²SCAN": -3.97, "HSE06": -4.09, "PBEsol": -3.97}, "initial-state_part_in_r²SCAN_eV": -2.36, "final-state_part_in_r²SCAN_eV": -1.61}], "in_r²SCAN": {"bader_charge_without_and_with_the_hole_e": [-0.86, -0.02], "species'_gain_of_bader_electrons_with_the_hole": 0.12, "correction_for_the_hole's_images_already_included_eV": 2.17}}, {"line": "Mg 2p3/2", "atom": "Mg4", "which_is": "surface Mg bonded to 5 O, and to F of the species", "atoms_like_it_with_itself": 2, "bond_lengths_ang": {"O": [2.01, 2.11, 2.12, 2.13, 2.25], "species F": [2.06]}, "height_over_the_clean_face's_outermost_heavy_atom_ang": 0.0, "binding_energy_eV": {"r²SCAN": 53.96, "HSE06": 54.01, "PBEsol": 53.82}, "shifts": [{"from": "the substrate's own line", "eV": {"r²SCAN": 0.82, "HSE06": 0.87, "PBEsol": 0.81}, "initial-state_part_in_r²SCAN_eV": 0.5, "final-state_part_in_r²SCAN_eV": 0.32}], "in_r²SCAN": {"bader_charge_without_and_with_the_hole_e": [1.68, 2.3], "correction_for_the_hole's_images_already_included_eV": 1.88}}, {"line": "O 1s", "atom": "O5", "which_is": "surface O bonded to 5 Mg, and to B of the species", "atoms_like_it_with_itself": 1, "bond_lengths_ang": {"Mg": [2.18, 2.18, 2.25, 2.25, 2.36], "species B": [1.46]}, "height_over_the_clean_face's_outermost_heavy_atom_ang": 0.2, "binding_energy_eV": {"r²SCAN": 535.88, "HSE06": 535.76, "PBEsol": 535.96}, "shifts": [{"from": "the substrate's own line", "eV": {"r²SCAN": 2.01, "HSE06": 2.06, "PBEsol": 1.92}, "initial-state_part_in_r²SCAN_eV": 1.51, "final-state_part_in_r²SCAN_eV": 0.5}], "in_r²SCAN": {"bader_charge_without_and_with_the_hole_e": [-1.67, -0.95], "correction_for_the_hole's_images_already_included_eV": 1.94}}], "agreement_of_the_functionals": {"shifts_whose_sign_they_agree_on": 5, "shifts_whose_sign_they_disagree_on": 0, "their_mean_span": "0.14 eV, or 5% of the shifts' mean size"}, "clean_face's_top_atoms'_binding_energies_in_r²SCAN_eV": ["O bonded to 5 Mg, 0.0 Å deep: 533.71", "Mg bonded to 5 O, 0.0 Å deep: 53.87"], "structure": {"about": "In Å, with z along the outward normal. The atoms with lines are numbered, and the rest of the species and the slab's nearest atoms follow.", "cell_ang": [[11.866, 0.0, 0.0], [0.0, 11.866, 0.0], [0.0, 0.0, 17.0]], "atoms": ["B1 0.00 0.00 0.00", "F2 -0.79 -1.14 0.34", "F3 1.19 0.00 0.71", "Mg4 -1.35 1.58 -1.60", "O5 0.24 0.00 -1.43", "F -0.79 1.14 0.34", "O -2.77 3.00 -1.65", "Mg -1.35 -1.58 -1.60", "O 0.24 2.98 -1.67", "O -2.76 0.00 -1.67", "O -1.25 1.47 -3.73", "Mg 1.77 -1.54 -1.65", "Mg 1.77 1.54 -1.65", "Mg 0.21 0.00 -3.79", "Mg -1.26 4.47 -1.68", "Mg -4.24 1.48 -1.68", "O 0.24 -2.98 -1.67", "Mg -2.75 2.97 -3.76", "O 3.19 0.00 -1.67", "Mg 0.22 2.97 -3.75", "Mg -2.74 0.00 -3.74", "O 1.69 -1.46 -3.74", "O 1.69 1.47 -3.74", "O -1.25 -1.47 -3.73", "O -2.77 -2.99 -1.65"]}, "run_times": ["the ground state of a slab in VASP, in PBEsol and then r²SCAN and then HSE06, with its answer to a field (100 atoms): 365 s on 16 vCPUs (AMD EPYC).", "a core hole of a slab in VASP, in PBEsol and then r²SCAN and then HSE06, 5 runs (100 atoms): 244 to 285 s each on 16 vCPUs (AMD EPYC, Intel Xeon)."]}